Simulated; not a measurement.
{"formula": "RbNa2MnI6", "space_group": "P1", "property": "Bader charges", "method": {"name": "r²SCAN+U+rVV10 (U = 1.7 eV on Mn), with Bader's analysis of the density", "program": "our DFT code", "known_error": "In our tests on over 100 crystals, our DFT code's and VASP's mean charges of an element differed by 0.01 e in the median, and by about 0.3 e at most, in perchlorates, where our DFT code's match a calculation with all the electrons."}, "notes": ["Sites are numbered by element in the order of the structure's list, and are given only where an element's atoms differ by 0.05 e or more.", "A Bader charge is not an oxidation state: in a salt it's usually smaller, and in an alloy it also counts how the atoms share the space.", "Our own script averages the atoms' charges, and gives any maximum of the density on a bond between two like atoms of a non-metal or metalloid to those atoms.", "Electrons between the atoms, as in an electride, count as an atom's unless the density has a maximum there.", "The values leave out spin–orbit coupling.", "The remaining notes are on the crystal's structure and ground state.", "r²SCAN+U+rVV10 can choose the wrong magnetic order, or give one to a crystal that really has none."], "caution": "The crystal's structure or ground state is in some doubt; see the notes after the results.", "structure": {"cell": {"a": 7.523, "b": 7.757, "c": 7.79, "alpha": 68.86, "beta": 68.56, "gamma": 74.14}, "sites": [["Rb", "1a", 0, 0, 0], ["Na", "1a", 0.2367, 0.1904, 0.3341], ["Na", "1a", 0.6201, 0.6582, 0.9399], ["Mn", "1a", 0.1597, 0.6098, 0.621], ["I", "1a", 0.0242, 0.5047, 0.024], ["I", "1a", 0.3986, 0.8161, 0.6248], ["I", "1a", 0.4656, 0.4319, 0.3871], ["I", "1a", 0.4963, 0.05, 0.9951], ["I", "1a", 0.9095, 0.4147, 0.6179], ["I", "1a", 0.915, 0.9369, 0.5053]], "relaxed_in": "r²SCAN+U+rVV10 (U = 1.7 eV on Mn)", "starting_structure": "a calculated one from the Alexandria database"}, "values": {"mean_charges_e": {"Rb": 0.84, "Na": 0.87, "Mn": 1.19, "I": -0.63}, "charges_of_unlike_sites_e": {"I1": -0.66, "I2": -0.55, "I3": -0.62, "I4": -0.79, "I5": -0.53, "I6": -0.61}, "mean_basin_volumes_Å3": {"Rb": 30.5, "Na": 10.5, "Mn": 14.3, "I": 53.1}}, "ground_state": {"method": "r²SCAN+U+rVV10", "program": "our DFT code", "energy_above_hull_meV_per_atom": 112, "magnetic_order": "ferromagnetic", "kind_of_order_is_decided_in_this_method": false}, "notes_on_the_results": {"notes": ["The remaining notes are on the crystal's structure and ground state.", "The magnetic order is undecided, since the lowest states are too close to rank with confidence.", "The gap depends on the order: in r²SCAN+U+rVV10 and on the same k-points, another state, with opposed spins and no net moment, has a gap of 0.24 eV.", "The crystal comes out as a metal with its U, which suits insulators: a U favours moments, and an order of charges or orbitals that would open a gap can be missed.", "Spin–orbit coupling takes the ground state's density of states at the Fermi level from 0.05 to 0.12 per eV per atom."]}, "run_times": {"this_property": ["Our DFT code, r²SCAN+U+rVV10 single point with Bader charges (10 atoms, 252 k-points, spin-polarised): 2.4 min on 16 vCPUs (AMD EPYC)."]}}